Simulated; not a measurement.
{"material": "SrGe on AlGaSb₂(110)", "family": "metallic compounds on III–V and II–VI semiconductors", "design": {"semiconductor": "AlGaSb2", "face": "(110)", "contact": "SrGe"}, "name": "SrGe on AlGaSb₂(110)", "semiconductor": "AlGaSb2", "semiconductor_face": "(110)", "contact": "SrGe", "contact_structure": "relaxed from COD 2311053", "contact_space_group": "Cmcm", "spin": "none, so any magnetic order is left out", "terminating_element": null, "segregated_element": null, "method": "Periodic cells of alternating semiconductor and contact, each with two interfaces and its own orientation of the contact, which takes the strain. The learned potential PET-MAD chose each cell's endings and arrangement. Our DFT code then relaxed all but the semiconductor's middle in r²SCAN (PAW, 480 eV). A barrier joins r²SCAN's Fermi level to the bulk's HSE06 band edges through the electrostatic potential in that middle, with spin–orbit coupling in the valence edge. It and the interface energy are means of the cell's two interfaces. The interface energy is against the bulk semiconductor and the strained contact, whose strain energy is the learned potential's, at the chemical potentials given, which are in the middle of any range that is left free, and against the pure element for any added atoms. That with no reservoir has each cell at the potentials that favour it least, of those that the two crystals allow with the difference between the two mixed elements held as given. A relaxation has settled once its forces are under 0.12 eV/Å and the next step promises under 0.03 eV, or once they are under 0.35 eV/Å and two steps have gained under 0.03 eV.", "check_against_measurements": {"summary": "This method failed its comparison with measurements on such contacts. Against 47 published barriers of cleanly laid contacts on III–V crystals, nearly all pure metals and two on an antimony-covered face, it was 0.30 eV off (root mean square), and 0.19 eV too low on average. The difference between two contacts on one crystal was 0.22 eV off, which is worse than the 0.17 eV of predicting none, though the difference between two semiconductors under one metal did beat that. These compounds, the ordered alloys and interface energies are unchecked. So these values are this method's, and aren't known to be a real contact's.", "properties": {}}, "notes": ["every interface is clean and at 0 K; the search lets the outer 3 to 4 Å of each crystal mix, which for a reactive metal can take up most or all of the contact, as that may be only 11 Å thick", "the search is short and can miss the lowest arrangement, and the barriers have no image lowering or band bending", "the k-mesh is shifted to leave out the zone's centre, so states at a band's very edge aren't sampled; a negative barrier means that the Fermi level lies in the band, and its size is rough", "VASP supplied the band edges' small steps from the k-mesh to the true extrema, and the spin–orbit shift", "the two mixed elements' chemical potentials differ as the energies of formation of AlSb and GaSb do, or as nearly as the contact allows", "AlGaSb₂ is an ordered crystal, which stands for the alloy with equal parts", "a parent compound's calculated gap is 0.2 to 0.4 eV too narrow, so this crystal's is probably narrower than the real alloy's"], "caution": "Some of these results are doubtful; see the notes after them.", "electron_barrier_eV": 0.49, "hole_barrier_eV": 0.35, "hse06_band_gap_eV": 0.85, "interface_energy_J_per_m2": -0.34, "interface_energy_with_no_reservoir_J_per_m2": 0.23, "values_are": "means over the cells", "cells_without_a_result": 0, "barrier_standard_error_eV": 0.1, "barrier_standard_error_is": "from the 0.14 eV by which such a contact's cells usually scatter", "chemical_potentials_against_the_elements_eV": {"Al": -0.3, "Ga": -0.23, "Sb": -0.23, "Sr": -0.73, "Ge": -0.73}, "cells": [{"contact_face": "(110)", "contact_strains_percent": [4.1, -0.5], "area_angstrom2": 53.6, "formula": "Al12Ga11Ge12Sb26Sr17", "electron_barrier_eV": 0.4, "hole_barrier_eV": 0.45, "interface_energy_J_per_m2": -0.44, "rough_electron_barriers_at_the_semiconductors_upper_and_lower_faces_from_the_field_in_its_middle_eV": [0.22, 0.57], "k_mesh": [4, 4, 1], "largest_force_eV_per_angstrom": 0.113, "relaxation_settled": true, "thickest_mixed_layer_angstrom": 1.8, "contact_atoms": 29, "contact_atoms_over_3.6_angstrom_from_the_semiconductors": 20, "structure_from_the_learned_potential": {"lattice_angstrom": [[4.358, 6.152, 0.0], [-4.358, 6.152, 0.0], [-2.191, 2.847, 42.935]], "species": ["Ge", "Ge", "Ge", "Ge", "Sr", "Sr", "Sr", "Sr", "Sb", "Sb", "Ga", "Sb", "Sb", "Al", "Al", "Ga", "Sb", "Sb", "Ga", "Sb", "Al", "Sb", "Al", "Ga", "Sb", "Ga", "Sb", "Sb", "Al", "Sb", "Al", "Ga", "Sb", "Ga", "Sb", "Sb", "Al", "Sb", "Al", "Ga", "Sb", "Ga", "Sb", "Sb", "Al", "Al", "Sb", "Ga", "Sb", "Sb", "Ga", "Sb", "Al", "Al", "Sb", "Sr", "Sb", "Sb", "Sr", "Sr", "Sr", "Sr", "Ge", "Ge", "Ge", "Ge", "Sr", "Sr", "Sr", "Sr", "Ge", "Ge", "Ge", "Ge", "Sr", "Sr", "Sr", "Sr"], "cartesian_positions_angstrom": [[2.193, 6.066, -16.241], [-2.189, 6.065, -16.24], [0.005, 4.614, -15.546], [0.003, 10.765, -15.564], [-0.0, 7.701, -14.497], [0.002, 1.552, -14.481], [-2.103, 4.755, -12.962], [2.102, 4.754, -12.961], [2.049, 7.812, -11.966], [-2.049, 7.811, -11.961], [-0.001, 0.43, -11.582], [0.006, 4.714, -10.031], [0.008, 10.783, -9.769], [-2.088, 3.094, -9.732], [2.101, 3.097, -9.729], [0.002, 6.079, -7.727], [2.152, 7.672, -7.603], [-2.145, 7.671, -7.603], [0.002, 0.044, -7.591], [0.0, 10.772, -5.448], [2.179, 3.076, -5.448], [0.0, 4.62, -5.448], [-2.179, 3.076, -5.448], [4.358, 6.152, -3.269], [-2.179, 7.684, -3.269], [0.0, 6.152, -3.269], [2.179, 7.684, -3.269], [0.0, 10.772, -1.09], [2.179, 3.076, -1.09], [0.0, 4.62, -1.09], [-2.179, 3.076, -1.09], [4.358, 6.152, 1.09], [-2.179, 7.684, 1.09], [0.0, 6.152, 1.09], [2.179, 7.684, 1.09], [0.0, 10.772, 3.269], [2.179, 3.076, 3.269], [0.0, 4.62, 3.269], [-2.179, 3.076, 3.269], [4.358, 6.152, 5.448], [-2.179, 7.684, 5.448], [0.0, 6.152, 5.448], [2.179, 7.684, 5.448], [-0.001, 10.704, 7.55], [-2.146, 3.062, 7.633], [2.142, 3.062, 7.633], [-0.002, 4.642, 7.672], [-0.005, 12.244, 9.655], [2.176, 7.676, 9.822], [-2.183, 7.674, 9.822], [-0.003, 6.113, 9.929], [-0.004, 10.752, 11.888], [2.104, 9.355, 11.976], [2.245, 3.203, 11.975], [-0.003, 4.754, 12.208], [-0.005, 1.361, 12.55], [-1.966, 8.153, 14.383], [1.954, 8.154, 14.384], [-2.12, 5.078, 15.206], [2.098, 5.076, 15.205], [-0.008, 2.183, 16.696], [-0.007, 8.36, 16.856], [-0.008, 5.26, 17.836], [-0.009, 11.445, 17.832], [-2.173, 3.845, 18.576], [2.155, 3.845, 18.575], [2.184, 6.861, 19.841], [-2.203, 6.861, 19.842], [-0.008, 4.066, 21.01], [-0.009, 10.215, 21.006], [-0.01, 0.971, 22.301], [-0.009, 7.124, 22.292], [-2.187, 5.631, 22.941], [2.171, 5.63, 22.943], [2.168, 8.695, 24.219], [-2.189, 8.694, 24.23], [-0.015, 5.893, 25.383], [-0.003, 12.045, 25.384]]}, "structure_relaxed_in_r2scan": {"lattice_angstrom": [[4.358, 6.152, 0.0], [-4.358, 6.152, 0.0], [-2.191, 2.906, 42.983]], "species": ["Ge", "Ge", "Ge", "Ge", "Sr", "Sr", "Sr", "Sr", "Sb", "Sb", "Ga", "Sb", "Sb", "Al", "Al", "Ga", "Sb", "Sb", "Ga", "Sb", "Al", "Sb", "Al", "Ga", "Sb", "Ga", "Sb", "Sb", "Al", "Sb", "Al", "Ga", "Sb", "Ga", "Sb", "Sb", "Al", "Sb", "Al", "Ga", "Sb", "Ga", "Sb", "Sb", "Al", "Al", "Sb", "Ga", "Sb", "Sb", "Ga", "Sb", "Al", "Al", "Sb", "Sr", "Sb", "Sb", "Sr", "Sr", "Sr", "Sr", "Ge", "Ge", "Ge", "Ge", "Sr", "Sr", "Sr", "Sr", "Ge", "Ge", "Ge", "Ge", "Sr", "Sr", "Sr", "Sr"], "cartesian_positions_angstrom": [[2.198, 6.028, -16.264], [-2.195, 6.028, -16.264], [0.002, 4.661, -15.581], [0.001, 10.812, -15.579], [0.001, 7.716, -14.454], [0.002, 1.576, -14.47], [-2.077, 4.77, -12.964], [2.079, 4.77, -12.963], [2.077, 7.825, -11.96], [-2.074, 7.824, -11.959], [0.002, 0.314, -11.666], [0.002, 4.712, -10.015], [0.001, 10.785, -9.708], [-2.098, 3.097, -9.722], [2.1, 3.097, -9.721], [0.002, 6.072, -7.72], [2.148, 7.669, -7.599], [-2.144, 7.669, -7.598], [0.002, 0.054, -7.572], [0.0, 10.772, -5.448], [2.179, 3.076, -5.448], [0.0, 4.62, -5.448], [-2.179, 3.076, -5.448], [4.358, 6.152, -3.269], [-2.179, 7.684, -3.269], [0.0, 6.152, -3.269], [2.179, 7.684, -3.269], [0.0, 10.772, -1.09], [2.179, 3.076, -1.09], [0.0, 4.62, -1.09], [-2.179, 3.076, -1.09], [4.358, 6.152, 1.09], [-2.179, 7.684, 1.09], [0.0, 6.152, 1.09], [2.179, 7.684, 1.09], [0.0, 10.772, 3.269], [2.179, 3.076, 3.269], [0.0, 4.62, 3.269], [-2.179, 3.076, 3.269], [4.358, 6.152, 5.448], [-2.179, 7.684, 5.448], [0.0, 6.152, 5.448], [2.179, 7.684, 5.448], [-0.002, 10.711, 7.548], [-2.147, 3.062, 7.631], [2.142, 3.062, 7.631], [-0.002, 4.651, 7.661], [-0.004, 12.238, 9.655], [2.169, 7.67, 9.81], [-2.178, 7.669, 9.811], [-0.004, 6.092, 9.922], [-0.006, 10.744, 11.889], [2.098, 9.338, 11.957], [2.249, 3.185, 11.958], [-0.005, 4.739, 12.198], [-0.006, 1.348, 12.536], [-1.987, 8.148, 14.365], [1.974, 8.149, 14.365], [-2.124, 5.07, 15.213], [2.103, 5.071, 15.209], [-0.008, 2.174, 16.676], [-0.008, 8.352, 16.829], [-0.009, 5.229, 17.843], [-0.01, 11.422, 17.841], [-2.182, 3.848, 18.549], [2.164, 3.849, 18.553], [2.181, 6.869, 19.835], [-2.201, 6.867, 19.843], [-0.011, 4.067, 20.998], [-0.008, 10.219, 20.994], [-0.016, 0.939, 22.322], [-0.004, 7.095, 22.319], [-2.187, 5.691, 22.945], [2.168, 5.693, 22.952], [2.169, 8.738, 24.227], [-2.189, 8.735, 24.256], [-0.02, 5.927, 25.408], [0.0, 12.079, 25.408]]}}, {"contact_face": "(001)", "contact_strains_percent": [0.8, -3.4], "area_angstrom2": 80.4, "formula": "Al18Ga19Ge16Sb40Sr22", "electron_barrier_eV": 0.59, "hole_barrier_eV": 0.26, "interface_energy_J_per_m2": -0.25, "k_mesh": [4, 2, 1], "largest_force_eV_per_angstrom": 0.093, "relaxation_settled": true, "thickest_mixed_layer_angstrom": 1.7, "contact_atoms": 38, "contact_atoms_over_3.6_angstrom_from_the_semiconductors": 22, "structure_from_the_learned_potential": {"lattice_angstrom": [[0.0, 6.152, 0.0], [-13.075, 0.0, 0.0], [1.812, -2.04, 42.623]], "species": ["Ge", "Sr", "Ge", "Sr", "Ge", "Sr", "Ge", "Sb", "Sr", "Sr", "Sb", "Sr", "Sb", "Sr", "Sb", "Ga", "Ga", "Sb", "Al", "Al", "Al", "Sb", "Sb", "Ga", "Sb", "Sb", "Ga", "Sb", "Ga", "Sb", "Al", "Sb", "Al", "Sb", "Al", "Ga", "Sb", "Ga", "Sb", "Ga", "Sb", "Sb", "Al", "Sb", "Al", "Sb", "Al", "Ga", "Sb", "Ga", "Sb", "Ga", "Sb", "Sb", "Al", "Sb", "Al", "Sb", "Al", "Ga", "Sb", "Ga", "Sb", "Ga", "Sb", "Al", "Sb", "Al", "Sb", "Sb", "Al", "Sb", "Ga", "Ga", "Sb", "Ga", "Sb", "Al", "Sb", "Al", "Sb", "Sb", "Al", "Ga", "Sb", "Sr", "Sr", "Sr", "Sb", "Ga", "Sb", "Sr", "Sr", "Sr", "Ge", "Ge", "Ge", "Ge", "Ge", "Ge", "Sr", "Sr", "Sr", "Ge", "Ge", "Ge", "Sr", "Sr", "Sr", "Ge", "Ge", "Ge", "Sr", "Sr", "Sr"], "cartesian_positions_angstrom": [[-5.496, 4.982, -16.547], [-11.106, 5.684, -16.457], [-9.784, 2.696, -16.521], [-2.461, 3.369, -16.345], [-1.184, 0.287, -16.361], [-6.625, 1.891, -16.078], [-3.625, 0.336, -15.486], [-4.598, 4.332, -13.987], [-11.155, 2.384, -13.783], [-7.841, 4.959, -13.586], [-11.041, 5.462, -13.202], [-1.274, 5.192, -13.176], [-7.565, 1.95, -12.42], [-4.406, 1.236, -12.298], [-1.257, 2.08, -12.254], [-9.578, 0.626, -11.219], [-12.281, 0.739, -11.086], [-4.344, 4.678, -10.151], [-6.623, 3.142, -10.019], [-2.087, 3.2, -9.895], [-10.91, 2.844, -9.8], [-8.841, 4.655, -9.754], [-12.941, 4.719, -9.668], [-4.368, 6.068, -7.761], [-6.525, 1.579, -7.758], [-2.196, 1.575, -7.719], [-8.686, 6.166, -7.573], [-10.873, 1.513, -7.525], [-0.009, 0.068, -7.513], [-8.716, 4.62, -5.448], [-10.896, 3.076, -5.448], [-4.358, 4.62, -5.448], [-6.537, 3.076, -5.448], [0.0, 4.62, -5.448], [-2.179, 3.076, -5.448], [-8.716, 0.0, -3.269], [-10.896, 1.532, -3.269], [-4.358, 0.0, -3.269], [-6.537, 1.532, -3.269], [0.0, 0.0, -3.269], [-2.179, 1.532, -3.269], [-8.716, 4.62, -1.09], [-10.896, 3.076, -1.09], [-4.358, 4.62, -1.09], [-6.537, 3.076, -1.09], [0.0, 4.62, -1.09], [-2.179, 3.076, -1.09], [-8.716, 0.0, 1.09], [-10.896, 1.532, 1.09], [-4.358, 0.0, 1.09], [-6.537, 1.532, 1.09], [0.0, 0.0, 1.09], [-2.179, 1.532, 1.09], [-8.716, 4.62, 3.269], [-10.896, 3.076, 3.269], [-4.358, 4.62, 3.269], [-6.537, 3.076, 3.269], [0.0, 4.62, 3.269], [-2.179, 3.076, 3.269], [-8.716, 0.0, 5.448], [-10.896, 1.532, 5.448], [-4.358, 0.0, 5.448], [-6.537, 1.532, 5.448], [0.0, 0.0, 5.448], [-2.179, 1.532, 5.448], [-10.857, 3.133, 7.557], [-0.022, 4.583, 7.578], [-2.228, 3.105, 7.594], [-4.411, 4.623, 7.628], [-8.662, 4.618, 7.648], [-6.552, 2.986, 7.735], [-10.849, 1.44, 9.592], [-13.086, 0.057, 9.659], [-4.356, 0.036, 9.786], [-2.176, 1.596, 9.774], [-8.706, 6.015, 9.942], [-6.568, 1.526, 10.061], [-11.068, 2.798, 11.792], [-13.026, 4.756, 11.876], [-2.213, 3.179, 11.931], [-4.362, 4.834, 12.021], [-8.929, 4.508, 12.192], [-6.511, 3.288, 12.237], [-12.086, 0.81, 13.493], [-1.538, 1.902, 14.226], [-7.305, 0.17, 14.533], [-2.726, 4.896, 14.828], [-11.608, 3.805, 14.694], [-6.09, 3.184, 14.988], [-4.031, 1.546, 15.812], [-10.479, 0.443, 16.259], [-9.077, 3.573, 17.52], [-0.586, 1.713, 17.411], [-5.107, 5.547, 17.757], [-12.395, 4.81, 17.652], [-8.014, 0.542, 17.856], [-3.664, 2.787, 17.999], [-3.035, 1.236, 19.882], [-11.703, 3.409, 19.734], [-7.465, 5.305, 19.947], [-1.746, 4.476, 19.781], [-10.526, 0.355, 19.804], [-6.194, 2.308, 19.868], [-3.677, 2.69, 21.961], [-12.383, 4.731, 21.917], [-8.059, 0.597, 22.0], [-4.928, 5.702, 21.988], [-0.552, 1.619, 21.892], [-9.311, 3.625, 21.968], [-3.017, 1.306, 24.093], [-11.792, 3.223, 24.008], [-7.378, 5.378, 24.067], [-1.757, 4.429, 23.961], [-10.539, 0.25, 24.153], [-6.163, 2.384, 24.111]]}, "structure_relaxed_in_r2scan": {"lattice_angstrom": [[0.0, 6.152, 0.0], [-13.075, 0.0, 0.0], [1.837, -2.083, 42.603]], "species": ["Ge", "Sr", "Ge", "Sr", "Ge", "Sr", "Ge", "Sb", "Sr", "Sr", "Sb", "Sr", "Sb", "Sr", "Sb", "Ga", "Ga", "Sb", "Al", "Al", "Al", "Sb", "Sb", "Ga", "Sb", "Sb", "Ga", "Sb", "Ga", "Sb", "Al", "Sb", "Al", "Sb", "Al", "Ga", "Sb", "Ga", "Sb", "Ga", "Sb", "Sb", "Al", "Sb", "Al", "Sb", "Al", "Ga", "Sb", "Ga", "Sb", "Ga", "Sb", "Sb", "Al", "Sb", "Al", "Sb", "Al", "Ga", "Sb", "Ga", "Sb", "Ga", "Sb", "Al", "Sb", "Al", "Sb", "Sb", "Al", "Sb", "Ga", "Ga", "Sb", "Ga", "Sb", "Al", "Sb", "Al", "Sb", "Sb", "Al", "Ga", "Sb", "Sr", "Sr", "Sr", "Sb", "Ga", "Sb", "Sr", "Sr", "Sr", "Ge", "Ge", "Ge", "Ge", "Ge", "Ge", "Sr", "Sr", "Sr", "Ge", "Ge", "Ge", "Sr", "Sr", "Sr", "Ge", "Ge", "Ge", "Sr", "Sr", "Sr"], "cartesian_positions_angstrom": [[-5.515, 5.034, -16.561], [-11.098, 5.729, -16.381], [-9.806, 2.717, -16.452], [-2.469, 3.357, -16.303], [-1.185, 0.265, -16.38], [-6.652, 1.895, -16.036], [-3.607, 0.362, -15.47], [-4.664, 4.313, -14.06], [-11.034, 2.44, -13.627], [-7.854, 4.997, -13.545], [-11.042, 5.544, -13.091], [-1.244, 5.239, -13.2], [-7.487, 1.984, -12.465], [-4.413, 1.199, -12.354], [-1.345, 2.132, -12.331], [-9.505, 0.745, -11.1], [-12.388, 0.86, -11.011], [-4.358, 4.7, -10.114], [-6.62, 3.138, -10.032], [-2.103, 3.216, -9.928], [-10.913, 2.773, -9.82], [-8.844, 4.611, -9.777], [-12.944, 4.694, -9.702], [-4.367, 6.065, -7.747], [-6.523, 1.564, -7.765], [-2.201, 1.568, -7.732], [-8.686, 6.132, -7.596], [-10.873, 1.486, -7.52], [-0.012, 0.039, -7.538], [-8.716, 4.62, -5.448], [-10.896, 3.076, -5.448], [-4.358, 4.62, -5.448], [-6.537, 3.076, -5.448], [0.0, 4.62, -5.448], [-2.179, 3.076, -5.448], [-8.716, 0.0, -3.269], [-10.896, 1.532, -3.269], [-4.358, 0.0, -3.269], [-6.537, 1.532, -3.269], [0.0, 0.0, -3.269], [-2.179, 1.532, -3.269], [-8.716, 4.62, -1.09], [-10.896, 3.076, -1.09], [-4.358, 4.62, -1.09], [-6.537, 3.076, -1.09], [0.0, 4.62, -1.09], [-2.179, 3.076, -1.09], [-8.716, 0.0, 1.09], [-10.896, 1.532, 1.09], [-4.358, 0.0, 1.09], [-6.537, 1.532, 1.09], [0.0, 0.0, 1.09], [-2.179, 1.532, 1.09], [-8.716, 4.62, 3.269], [-10.896, 3.076, 3.269], [-4.358, 4.62, 3.269], [-6.537, 3.076, 3.269], [0.0, 4.62, 3.269], [-2.179, 3.076, 3.269], [-8.716, 0.0, 5.448], [-10.896, 1.532, 5.448], [-4.358, 0.0, 5.448], [-6.537, 1.532, 5.448], [0.0, 0.0, 5.448], [-2.179, 1.532, 5.448], [-10.853, 3.121, 7.574], [-0.01, 4.59, 7.576], [-2.213, 3.106, 7.602], [-4.4, 4.628, 7.628], [-8.665, 4.623, 7.646], [-6.548, 2.998, 7.731], [-10.84, 1.434, 9.615], [-13.071, 0.044, 9.666], [-4.341, 0.037, 9.786], [-2.163, 1.587, 9.778], [-8.697, 6.008, 9.94], [-6.554, 1.523, 10.044], [-11.047, 2.828, 11.795], [-13.006, 4.773, 11.905], [-2.189, 3.181, 11.926], [-4.353, 4.833, 12.011], [-8.906, 4.506, 12.184], [-6.492, 3.268, 12.22], [-12.11, 0.86, 13.508], [-1.56, 1.876, 14.221], [-7.329, 0.161, 14.585], [-2.762, 4.882, 14.826], [-11.637, 3.792, 14.747], [-6.106, 3.179, 15.007], [-4.077, 1.51, 15.827], [-10.576, 0.519, 16.065], [-9.052, 3.578, 17.443], [-0.622, 1.697, 17.386], [-5.09, 5.499, 17.761], [-12.466, 4.799, 17.653], [-7.949, 0.562, 17.893], [-3.686, 2.757, 18.027], [-3.039, 1.226, 19.926], [-11.714, 3.444, 19.691], [-7.435, 5.358, 19.95], [-1.762, 4.479, 19.788], [-10.534, 0.399, 19.707], [-6.186, 2.326, 19.887], [-3.662, 2.678, 21.978], [-12.369, 4.757, 21.906], [-8.052, 0.595, 22.004], [-4.931, 5.698, 22.018], [-0.52, 1.634, 21.874], [-9.321, 3.656, 21.953], [-3.012, 1.299, 24.109], [-11.755, 3.236, 23.995], [-7.388, 5.391, 24.102], [-1.75, 4.44, 23.951], [-10.523, 0.259, 24.168], [-6.176, 2.385, 24.125]]}}], "notes_on_the_results": {"notes": ["in cell 1 the two interfaces together are rich in the semiconductor's anions, as the search could choose among a face's endings and add atoms; a real contact with fewer to draw on could have another barrier", "in all of its cells the two crystals have mixed, so the interface isn't abrupt: the barrier there is that of the mixed layer found, and not of the contact's own crystal and face, and the interface energy includes the heat of that reaction, as far as this thin cell and short search let it go", "the search could add or remove atoms at the chemical potentials given, as if from a reservoir, and the interface energy includes what that gained; had the two crystals been their only source, with pure elements left over or the alloy's proportions shifted, the same cells would give 0.23 J/m², or less if those elements reacted in turn"]}, "run_times": ["structure search with the learned potential PET-MAD, 5 runs (78 to 122 atoms): 382 to 527 s each on 16 vCPUs (AMD EPYC, Intel Xeon).", "r²SCAN relaxation in our DFT code, 2 runs (78 to 115 atoms): 94 to 110 s each on 16 vCPUs (Intel Xeon).", "r²SCAN single point in our DFT code (78 atoms): 172 s on 16 vCPUs (AMD EPYC).", "r²SCAN single point in our DFT code (115 atoms): 95 s on 16 vCPUs (AMD EPYC)."]}